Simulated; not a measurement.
{"formula": "BaCa3Rh", "space_group": "P1", "property": "electric field gradients and quadrupole couplings", "method": {"name": "r²SCAN", "program": "dft", "known_error": "In our tests on 74 crystals, 83 quadrupole couplings of various elements lay typically 10% from the measured ones, and within 25% four times in five, though small ones can be far off."}, "notes": ["The gradients are for atoms at rest. Vzz is the tensor's principal value of largest size. A coupling is the size of eQVzz/h, for the isotope's tabulated quadrupole moment Q (Stone, IAEA, INDC(NDS)-0833, 2021). A site's number counts its element's sites in the structure's order."], "caution": "Some of these results are doubtful; see the notes after them.", "structure": {"cell": {"a": 6.994, "b": 7.814, "c": 8.025, "alpha": 65.72, "beta": 76.95, "gamma": 72.04}, "sites": [["Ba", "1a", 0, 0, 0], ["Ba", "1a", 0.4333, 0.0626, 0.2416], ["Ca", "1a", 0.4123, 0.5188, 0.3305], ["Ca", "1a", 0.4301, 0.5569, 0.7916], ["Ca", "1a", 0.4997, 0.0874, 0.7024], ["Ca", "1a", 0.8961, 0.4853, 0.0144], ["Ca", "1a", 0.9272, 0.3462, 0.5052], ["Ca", "1a", 0.9572, 0.8067, 0.5407], ["Rh", "1a", 0.1712, 0.407, 0.7061], ["Rh", "1a", 0.7416, 0.1882, 0.329]], "relaxed_in": "r²SCAN", "starting_structure": "a calculated one from the Alexandria database"}, "values": {"sites": {"Ba1": {"Vzz_1e21_V_per_m2": 6.48, "asymmetry": 0.41, "Vzz_axis": "at 82° to its shortest bond (to Rh)", "isotope": "137Ba", "quadrupole_coupling_size_MHz": 37.0, "highest_NQR_line_MHz": 19.0}, "Ba2": {"Vzz_1e21_V_per_m2": -3.54, "asymmetry": 0.67, "Vzz_axis": "at 84° to its shortest bond (to Rh)", "isotope": "137Ba", "quadrupole_coupling_size_MHz": 20.2, "highest_NQR_line_MHz": 10.8}, "Ca1": {"Vzz_1e21_V_per_m2": -2.16, "asymmetry": 0.99, "isotope": "43Ca", "quadrupole_coupling_size_MHz": 2.13, "highest_NQR_line_MHz": 0.409}, "Ca2": {"Vzz_1e21_V_per_m2": -1.81, "asymmetry": 0.43, "isotope": "43Ca", "quadrupole_coupling_size_MHz": 1.79, "highest_NQR_line_MHz": 0.376}, "Ca3": {"Vzz_1e21_V_per_m2": 1.9, "asymmetry": 0.78, "isotope": "43Ca", "quadrupole_coupling_size_MHz": 1.87, "highest_NQR_line_MHz": 0.376}, "Ca4": {"Vzz_1e21_V_per_m2": -2.99, "asymmetry": 0.17, "isotope": "43Ca", "quadrupole_coupling_size_MHz": 2.95, "highest_NQR_line_MHz": 0.629}, "Ca5": {"Vzz_1e21_V_per_m2": -4.18, "asymmetry": 0.12, "isotope": "43Ca", "quadrupole_coupling_size_MHz": 4.12, "highest_NQR_line_MHz": 0.882}, "Ca6": {"Vzz_1e21_V_per_m2": -4.01, "asymmetry": 0.27, "isotope": "43Ca", "quadrupole_coupling_size_MHz": 3.96, "highest_NQR_line_MHz": 0.842}, "Rh1": {"Vzz_1e21_V_per_m2": -2.48, "asymmetry": 0.17}, "Rh2": {"Vzz_1e21_V_per_m2": 3.65, "asymmetry": 0.32}}}, "ground_state": {"method": "r²SCAN", "program": "dft", "energy_above_hull_meV_per_atom": 39, "magnetic_order": "none"}, "notes_on_the_results": {"notes": ["At Ca1, Ca2, Ca3, Ca4, Ca5, Ca6, Rh1 and Rh2, a coarser mesh of k-points may change the gradient by up to a quarter, or by 0.04 × 10²¹ V/m² where it is small.", "Where the asymmetry is near 1, Vzz's sign and axis say little."]}, "run_times": {"this_property": ["r²SCAN single point with electric field gradients, 2 runs (10 atoms): 91 s (512 k-points) and 2.9 min (1,170 k-points) on 16 vCPUs (Intel Xeon)."]}}